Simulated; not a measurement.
{"formula": "Li2Pt(IO3)6", "space_group": "P3", "property": "point defect", "of": {"defect": "Li on Pt's site"}, "method": {"name": "HSE06 supercell at one k-point, with the atoms held where r²SCAN left them after a search in PBEsol, and corrected for its size", "program": "VASP 6.6.1, with our DFT code for the band gap and the permittivities, and pydefect 0.10.1 for the correction", "known_error": "This sort of defect wasn't checked systematically, but donors' levels deeper than 0.1 eV were 0.3 eV from measured ones on average, and anion vacancies' 0.5 eV; it binds localised holes less deeply than our study in r²SCAN, by up to 2 eV in the widest gaps."}, "notes": ["Charges from −1 to −3 were calculated, in a supercell of 81 atoms whose images lie 10.7 Å apart. There, at one mean-value k-point, away from Γ, VASP relaxed ten defect structures with PBEsol, and then, with r²SCAN, the best at each charge that the defect held. A relaxation stops, often at its first step in the second functional, once it is predicted to gain under 4 meV more in the first or 8 meV in the second, and that gain is counted. One that runs out of steps may have up to 50 meV left. The size correction (after Kumagai and Oba) uses a static permittivity of 7.0 to 9.1 by axis.", "This Li has no valence electron left to give once the defect's charge is −3, so at −1 the further holes are on the host's atoms. Only the nearest neighbours are listed, so longer bonds may be left out.", "In such a compound of Pt, HSE06's gap may be too wide as well as too narrow, and the levels' depths err with it.", "The remaining notes are on the crystal's structure and ground state.", "In our tests on compounds of Rh, Ir, Pd, Pt or Au with oxygen or a halogen, the gap in r²SCAN was typically 30 to 50% narrower than HSE06's, which may itself be too wide."], "caution": "Some of these results are doubtful; see the notes after them.", "structure": {"cell": {"a": 9.285, "c": 5.289}, "sites": [["Li", "1a", 0, 0, 0], ["Li", "1b", "1/3", "2/3", 0.4549], ["Pt", "1c", "2/3", "1/3", 0.553], ["I", "3d", 0.0072, 0.3612, 0.9132], ["I", "3d", 0.3048, 0.3024, 0.4236], ["O", "3d", 0.057, 0.2149, 0.7768], ["O", "3d", 0.1135, 0.5337, 0.6994], ["O", "3d", 0.1717, 0.7229, 0.2343], ["O", "3d", 0.2189, 0.1233, 0.2195], ["O", "3d", 0.463, 0.2088, 0.7655], ["O", "3d", 0.5294, 0.3875, 0.3231]], "relaxed_in": "r²SCAN", "starting_structure": "a guess, made by putting other elements into another crystal's structure, and relaxing or resizing it with learned potentials"}, "values": {"host_band_gap_eV": 3.54, "stable_charges": [0, -1, -3], "further_charges_may_be_stable": true, "transition_levels": [{"charges": "0/-1", "above_valence_band_eV": null, "below_conduction_band_eV": null}, {"charges": "-1/-3", "above_valence_band_eV": 1.25, "below_conduction_band_eV": 2.29}]}, "ground_state": {"method": "r²SCAN", "program": "our DFT code", "energy_above_hull_meV_per_atom": 0, "magnetic_order": "none"}, "notes_on_the_results": {"notes": ["VASP then ran HSE06 on three of the defect's structures and on the perfect cell, with the atoms held. Those are the states that were stable in r²SCAN or might become so, and the hybrid hasn't tested any other charge. The valence-band top is the perfect cell's highest level, moved by r²SCAN's step from its k-point to the true top, and the gap of 3.5 eV is HSE06's by our DFT code. These values leave out spin–orbit coupling, which narrows the ground state's gap by 0.04 eV.", "As the Fermi level rises through the gap, the defect's charge goes from 0 to −1, then −3. (0/−1) isn't settled: at a charge of 0, its hole might trap itself in so polar a crystal, and no distortion that would trap it was calculated. (−1/−3) lies 1.25 eV above the valence-band top and 2.29 eV below the conduction-band bottom. It takes more than one electron at once (negative U), and there the charge −2 lies 0.14 eV higher. It isn't known whether the defect can turn positive.", "Counting from the valence-band top, the study from r²SCAN's energies, in the same gap, has (0/−1) not settled; (−1/−2) unsettled at 1.14 eV; (−2/−3) at 1.51 eV. That study's energy at a charge of −2 isn't plain r²SCAN's, whose self-interaction tends to spread a carrier. The trapped hole's energy is taken from its orbital, as calculated in the same structure without that carrier.", "At a charge of −3, it has 6 O at 2.10 Å, where Pt had 6 O at 2.00 Å, and lies 0.4 Å off the site. At a charge of −1, it has 6 O at 1.94 to 2.36 Å, where Pt had 6 O at 2.00 Å, and lies 0.6 Å off the site, and one O atom has moved 1.2 Å off its site, and two O have formed a bond of 1.41 Å.", "At a charge of −2, HSE06 leaves a force of 0.9 eV/Å, net of any in the perfect cell, on an atom of a localised state that misses being stable by 0.14 eV, so that state might gain up to some tenths of an eV by relaxing. With self-interaction taken out, the study in r²SCAN traps a hole 1.51 eV from the valence-band top, at a charge of −2. Methods can differ by half an eV or more on such a carrier, even on one structure."]}, "run_times": {"this_property": ["Our DFT code, r²SCAN single point (27 atoms, 36 k-points): 47 s on 4 vCPUs (Intel Xeon).", "Our DFT code, HSE06 single point with band energies (27 atoms, 36 k-points, bands at 4 k-points): 3.2 min on 16 vCPUs (AMD EPYC).", "Our DFT code, r²SCAN single point with band energies (27 atoms, 48 k-points, bands at 4 k-points): 47 s on 4 vCPUs (Intel Xeon).", "Our DFT code, r²SCAN DFPT Γ-point phonons, permittivity and Born charges with their ground state (27 atoms, 36 k-points, further k-points of its own for the field's response): 3.4 min on 16 vCPUs (Intel Xeon).", "pydefect, finite-size charge corrections, 23 runs: 2 to 4 s each on 4 vCPUs, summing to 51 s.", "Its runs, timed or not, include those on the perfect crystal, and the semilocal search for the defect's structures."]}}